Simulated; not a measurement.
{"material": "amorphous Y₀.₆Zn₀.₄O₁.₃ on GaN", "family": "amorphous insulators on GaN and silicon carbide", "design": {"channel": "GaN", "host": "Y", "guest": "Zn", "share": 0.4, "nitrogen": 0}, "what": "one periodic stack of amorphous Y₀.₆Zn₀.₄O₁.₃ and GaN(0001), with two interfaces", "formula": "Ga120Y30Zn20H18N120O74", "method": "Quenched from the melt with the learned potential PET-MAD, and partly relaxed in r²SCAN with the channel's inner planes held. The barriers use this stack's line-up, HSE06 edges for the channel, and dielectric-dependent PBE0 edges for the vibrating glass. The channel is two mirrored halves, whose backs are capped with hydrogen and face each other across a gap.", "check_against_measurements": {"summary": "Barriers for holes were compared with 18 photoemission values from three groups, mostly of simple oxides on GaN. A change of insulator within one group's values was 0.63 eV off, against 1.03 eV for predicting no change, but among the metal oxides alone it was hardly better than predicting no change. Barriers for electrons failed the same check (1.6 eV off, no better than no change), and oxynitrides, the interface's own dipole and the other properties are unchecked.", "properties": {"barrier for holes": {"bar": "missed, with an error in a change of 0.63 eV, where 0.5 was allowed and predicting no change gives 1.03", "least_change_taken_as_resolved": "0.65 eV"}}, "failed": {"barrier for electrons": "an error in a change of 1.63 eV, against a bar of 0.50 and 1.60 for predicting no change"}}, "known_limit": "Against 12 measured cases on GaN and SiC, ten of this method's conduction edges were within about 0.8 eV, as often high as low. MgO's was about 3 eV too low, and that of an oxide of Al and Ti 1.5 eV too high. So a change in the barrier for electrons between insulators was no better than predicting none.", "caveats": ["By our own rule, a cell is partly crystallised if its cations' strongest Bragg peak is over half a perfect crystal's. Glassy ones have 0.15 to 0.4 of it, and some lie between.", "The hybrid's gaps of these glasses can miss those of real films by about 2 eV either way. Silica's is 9.9 eV against a measured 8.9 (Afanas'ev and Stesmans, 2000), and MgO's barriers on GaN are 2.3 eV for holes and 0.1 for electrons, against a measured 1.2 and 2.8 (Supardan and colleagues, 2019)."], "quench_ps": 13.8, "partly_crystallised": false, "strongest_bragg_peak_of_the_cations": 0.174, "barriers_ev": {"electrons": 0.891, "holes": 0.719}, "r2scan_gap_at_one_k_point_ev": 2.072, "largest_force_left_ev_angstrom": 0.133, "structure_from_learned_potential": {"lattice_angstrom": [[9.567, 5.524, 0.0], [-9.567, 5.524, 0.0], [0.0, 0.0, 48.292]], "sites_fractional": [["Ga", 0.0069, 0.5003, 0.5805], ["Ga", 0.173, 0.8362, 0.5819], ["Ga", 0.006, 0.0068, 0.581], ["Ga", 0.1699, 0.3357, 0.5816], ["Ga", 0.341, 0.671, 0.5806], ["Ga", 0.3372, 0.1661, 0.5792], ["Ga", 0.502, 0.5051, 0.582], ["Ga", 0.6829, 0.8397, 0.5824], ["Ga", 0.5051, 0.0019, 0.5828], ["Ga", 0.6653, 0.3332, 0.5811], ["Ga", 0.8359, 0.6683, 0.5735], ["Ga", 0.8343, 0.1698, 0.5829], ["N", 0.1715, 0.669, 0.5677], ["N", 0.3377, 0.9995, 0.5673], ["N", 0.1721, 0.1703, 0.5671], ["N", 0.336, 0.502, 0.5678], ["N", 0.5118, 0.8376, 0.5688], ["N", 0.5028, 0.3386, 0.5678], ["N", 0.669, 0.6679, 0.5669], ["N", 0.8401, 0.0069, 0.568], ["N", 0.6688, 0.1699, 0.568], ["N", 0.8366, 0.5002, 0.5681], ["N", 0.0044, 0.836, 0.568], ["N", 0.002, 0.333, 0.5677], ["Ga", 0.1676, 0.6671, 0.5274], ["Ga", 0.3346, 0.9998, 0.5273], ["Ga", 0.1675, 0.1677, 0.5272], ["Ga", 0.3331, 0.4998, 0.5275], ["Ga", 0.5019, 0.8346, 0.528], ["Ga", 0.5004, 0.3343, 0.5274], ["Ga", 0.6646, 0.6668, 0.5264], ["Ga", 0.8339, 0.0013, 0.5277], ["Ga", 0.6668, 0.1663, 0.5278], ["Ga", 0.8336, 0.4978, 0.5266], ["Ga", 0.0029, 0.836, 0.5267], ["Ga", 0.0, 0.3322, 0.5276], ["N", 0.0, 0.5, 0.514], ["N", 0.1667, 0.8333, 0.514], ["N", 0.0, 0.0, 0.514], ["N", 0.1667, 0.3333, 0.514], ["N", 0.3333, 0.6667, 0.514], ["N", 0.3333, 0.1667, 0.514], ["N", 0.5, 0.5, 0.514], ["N", 0.6667, 0.8333, 0.514], ["N", 0.5, 0.0, 0.514], ["N", 0.6667, 0.3333, 0.514], ["N", 0.8333, 0.6667, 0.514], ["N", 0.8333, 0.1667, 0.514], ["Ga", 0.0, 0.5, 0.4734], ["Ga", 0.1667, 0.8333, 0.4734], ["Ga", 0.0, 0.0, 0.4734], ["Ga", 0.1667, 0.3333, 0.4734], ["Ga", 0.3333, 0.6667, 0.4734], ["Ga", 0.3333, 0.1667, 0.4734], ["Ga", 0.5, 0.5, 0.4734], ["Ga", 0.6667, 0.8333, 0.4734], ["Ga", 0.5, 0.0, 0.4734], ["Ga", 0.6667, 0.3333, 0.4734], ["Ga", 0.8333, 0.6667, 0.4734], ["Ga", 0.8333, 0.1667, 0.4734], ["N", 0.1667, 0.6667, 0.4602], ["N", 0.3333, 1.0, 0.4602], ["N", 0.1667, 0.1667, 0.4602], ["N", 0.3333, 0.5, 0.4602], ["N", 0.5, 0.8333, 0.4602], ["N", 0.5, 0.3333, 0.4602], ["N", 0.6667, 0.6667, 0.4602], ["N", 0.8333, 1.0, 0.4602], ["N", 0.6667, 0.1667, 0.4602], ["N", 0.8333, 0.5, 0.4602], ["N", 0.0, 0.8333, 0.4602], ["N", 1.0, 0.3333, 0.4602], ["Ga", 0.1667, 0.6667, 0.4197], ["Ga", 0.3333, 1.0, 0.4197], ["Ga", 0.1667, 0.1667, 0.4197], ["Ga", 0.3333, 0.5, 0.4197], ["Ga", 0.5, 0.8333, 0.4197], ["Ga", 0.5, 0.3333, 0.4197], ["Ga", 0.6667, 0.6667, 0.4197], ["Ga", 0.8333, 1.0, 0.4197], ["Ga", 0.6667, 0.1667, 0.4197], ["Ga", 0.8333, 0.5, 0.4197], ["Ga", 0.0, 0.8333, 0.4197], ["Ga", 1.0, 0.3333, 0.4197], ["N", 0.0, 0.5, 0.4064], ["N", 0.1667, 0.8333, 0.4064], ["N", 0.0, 0.0, 0.4064], ["N", 0.1667, 0.3333, 0.4064], ["N", 0.3333, 0.6667, 0.4064], ["N", 0.3333, 0.1667, 0.4064], ["N", 0.5, 0.5, 0.4064], ["N", 0.6667, 0.8333, 0.4064], ["N", 0.5, 0.0, 0.4064], ["N", 0.6667, 0.3333, 0.4064], ["N", 0.8333, 0.6667, 0.4064], ["N", 0.8333, 0.1667, 0.4064], ["Ga", 0.0, 0.5, 0.3659], ["Ga", 0.1667, 0.8333, 0.3659], ["Ga", 0.0, 0.0, 0.3659], ["Ga", 0.1667, 0.3333, 0.3659], ["Ga", 0.3333, 0.6667, 0.3659], ["Ga", 0.3333, 0.1667, 0.3659], ["Ga", 0.5, 0.5, 0.3659], ["Ga", 0.6667, 0.8333, 0.3659], ["Ga", 0.5, 0.0, 0.3659], ["Ga", 0.6667, 0.3333, 0.3659], ["Ga", 0.8333, 0.6667, 0.3659], ["Ga", 0.8333, 0.1667, 0.3659], ["N", 0.1667, 0.6667, 0.3526], ["N", 0.3333, 1.0, 0.3526], ["N", 0.1667, 0.1667, 0.3526], ["N", 0.3333, 0.5, 0.3526], ["N", 0.5, 0.8333, 0.3526], ["N", 0.5, 0.3333, 0.3526], ["N", 0.6667, 0.6667, 0.3526], ["N", 0.8333, 1.0, 0.3526], ["N", 0.6667, 0.1667, 0.3526], ["N", 0.8333, 0.5, 0.3526], ["N", 0.0, 0.8333, 0.3526], ["N", 1.0, 0.3333, 0.3526], ["H", 0.3333, 1.0, 0.3315], ["H", 0.1667, 0.1667, 0.3315], ["H", 0.3333, 0.5, 0.3315], ["H", 0.5, 0.8333, 0.3315], ["H", 0.6667, 0.6667, 0.3315], ["H", 0.6667, 0.1667, 0.3315], ["H", 0.8333, 0.5, 0.3315], ["H", 0.0, 0.8333, 0.3315], ["H", 1.0, 0.3333, 0.3315], ["Ga", 0.9951, 0.501, 0.9982], ["Ga", 0.1673, 0.8356, 0.9982], ["Ga", 0.9975, 0.0002, 0.0065], ["Ga", 0.1621, 0.3375, 0.0001], ["Ga", 0.3317, 0.6671, 0.0069], ["Ga", 0.3316, 0.167, 0.9977], ["Ga", 0.4933, 0.4966, 0.9998], ["Ga", 0.6635, 0.8298, 0.9984], ["Ga", 0.4959, 0.0015, 0.0016], ["Ga", 0.6637, 0.3353, 0.9998], ["Ga", 0.8318, 0.6652, 0.9985], ["Ga", 0.8309, 0.1706, 0.9984], ["N", 0.164, 0.6678, 0.0129], ["N", 0.3281, 0.0015, 0.0135], ["N", 0.1651, 0.1693, 0.0127], ["N", 0.3297, 0.4997, 0.0147], ["N", 0.5005, 0.8337, 0.0139], ["N", 0.493, 0.3312, 0.0133], ["N", 0.6642, 0.6647, 0.0124], ["N", 0.829, 0.9999, 0.0126], ["N", 0.6649, 0.1676, 0.0134], ["N", 0.8328, 0.5027, 0.0134], ["N", 0.9989, 0.8329, 0.013], ["N", 0.9954, 0.3354, 0.0132], ["Ga", 0.1642, 0.6664, 0.054], ["Ga", 0.3323, 0.0006, 0.0535], ["Ga", 0.1689, 0.1686, 0.0539], ["Ga", 0.3334, 0.4987, 0.0548], ["Ga", 0.5018, 0.8348, 0.0545], ["Ga", 0.4993, 0.3327, 0.0534], ["Ga", 0.6667, 0.6662, 0.053], ["Ga", 0.8311, 0.0004, 0.0539], ["Ga", 0.6672, 0.1678, 0.0535], ["Ga", 0.8332, 0.5001, 0.0533], ["Ga", 0.9997, 0.8313, 0.054], ["Ga", 0.999, 0.3338, 0.0533], ["N", 0.0, 0.5, 0.067], ["N", 0.1667, 0.8333, 0.067], ["N", 0.0, 0.0, 0.067], ["N", 0.1667, 0.3333, 0.067], ["N", 0.3333, 0.6667, 0.067], ["N", 0.3333, 0.1667, 0.067], ["N", 0.5, 0.5, 0.067], ["N", 0.6667, 0.8333, 0.067], ["N", 0.5, 0.0, 0.067], ["N", 0.6667, 0.3333, 0.067], ["N", 0.8333, 0.6667, 0.067], ["N", 0.8333, 0.1667, 0.067], ["Ga", 0.0, 0.5, 0.1076], ["Ga", 0.1667, 0.8333, 0.1076], ["Ga", 0.0, 0.0, 0.1076], ["Ga", 0.1667, 0.3333, 0.1076], ["Ga", 0.3333, 0.6667, 0.1076], ["Ga", 0.3333, 0.1667, 0.1076], ["Ga", 0.5, 0.5, 0.1076], ["Ga", 0.6667, 0.8333, 0.1076], ["Ga", 0.5, 0.0, 0.1076], ["Ga", 0.6667, 0.3333, 0.1076], ["Ga", 0.8333, 0.6667, 0.1076], ["Ga", 0.8333, 0.1667, 0.1076], ["N", 0.1667, 0.6667, 0.1208], ["N", 0.3333, 1.0, 0.1208], ["N", 0.1667, 0.1667, 0.1208], ["N", 0.3333, 0.5, 0.1208], ["N", 0.5, 0.8333, 0.1208], ["N", 0.5, 0.3333, 0.1208], ["N", 0.6667, 0.6667, 0.1208], ["N", 0.8333, 1.0, 0.1208], ["N", 0.6667, 0.1667, 0.1208], ["N", 0.8333, 0.5, 0.1208], ["N", 0.0, 0.8333, 0.1208], ["N", 1.0, 0.3333, 0.1208], ["Ga", 0.1667, 0.6667, 0.1613], ["Ga", 0.3333, 1.0, 0.1613], ["Ga", 0.1667, 0.1667, 0.1613], ["Ga", 0.3333, 0.5, 0.1613], ["Ga", 0.5, 0.8333, 0.1613], ["Ga", 0.5, 0.3333, 0.1613], ["Ga", 0.6667, 0.6667, 0.1613], ["Ga", 0.8333, 1.0, 0.1613], ["Ga", 0.6667, 0.1667, 0.1613], ["Ga", 0.8333, 0.5, 0.1613], ["Ga", 0.0, 0.8333, 0.1613], ["Ga", 1.0, 0.3333, 0.1613], ["N", 0.0, 0.5, 0.1746], ["N", 0.1667, 0.8333, 0.1746], ["N", 0.0, 0.0, 0.1746], ["N", 0.1667, 0.3333, 0.1746], ["N", 0.3333, 0.6667, 0.1746], ["N", 0.3333, 0.1667, 0.1746], ["N", 0.5, 0.5, 0.1746], ["N", 0.6667, 0.8333, 0.1746], ["N", 0.5, 0.0, 0.1746], ["N", 0.6667, 0.3333, 0.1746], ["N", 0.8333, 0.6667, 0.1746], ["N", 0.8333, 0.1667, 0.1746], ["Ga", 0.0, 0.5, 0.2151], ["Ga", 0.1667, 0.8333, 0.2151], ["Ga", 0.0, 0.0, 0.2151], ["Ga", 0.1667, 0.3333, 0.2151], ["Ga", 0.3333, 0.6667, 0.2151], ["Ga", 0.3333, 0.1667, 0.2151], ["Ga", 0.5, 0.5, 0.2151], ["Ga", 0.6667, 0.8333, 0.2151], ["Ga", 0.5, 0.0, 0.2151], ["Ga", 0.6667, 0.3333, 0.2151], ["Ga", 0.8333, 0.6667, 0.2151], ["Ga", 0.8333, 0.1667, 0.2151], ["N", 0.1667, 0.6667, 0.2284], ["N", 0.3333, 1.0, 0.2284], ["N", 0.1667, 0.1667, 0.2284], ["N", 0.3333, 0.5, 0.2284], ["N", 0.5, 0.8333, 0.2284], ["N", 0.5, 0.3333, 0.2284], ["N", 0.6667, 0.6667, 0.2284], ["N", 0.8333, 1.0, 0.2284], ["N", 0.6667, 0.1667, 0.2284], ["N", 0.8333, 0.5, 0.2284], ["N", 0.0, 0.8333, 0.2284], ["N", 1.0, 0.3333, 0.2284], ["H", 0.3333, 1.0, 0.2495], ["H", 0.1667, 0.1667, 0.2495], ["H", 0.3333, 0.5, 0.2495], ["H", 0.5, 0.8333, 0.2495], ["H", 0.6667, 0.6667, 0.2495], ["H", 0.6667, 0.1667, 0.2495], ["H", 0.8333, 0.5, 0.2495], ["H", 0.0, 0.8333, 0.2495], ["H", 1.0, 0.3333, 0.2495], ["O", 0.5086, 0.0128, 0.6204], ["Zn", 0.5141, 0.282, 0.6932], ["O", 0.4517, 0.8377, 0.9089], ["Y", 0.1833, 0.6649, 0.6423], ["O", 0.7228, 0.9707, 0.8498], ["O", 0.164, 0.8329, 0.9607], ["Zn", 0.4898, 0.3499, 0.6335], ["Y", 0.6614, 0.3348, 0.9218], ["O", 0.5123, 0.523, 0.6203], ["Y", 0.1983, 0.1445, 0.7011], ["Zn", 0.186, 0.1763, 0.6332], ["O", 0.8419, 0.6826, 0.9605], ["Y", 0.2161, 0.3665, 0.7582], ["Y", 0.1483, 0.1352, 0.8146], ["O", 0.4656, 0.5001, 0.9627], ["Zn", 0.346, 0.1031, 0.7573], ["O", 0.7592, 0.863, 0.7426], ["Y", 0.0016, 0.3468, 0.935], ["Zn", 0.789, 0.9446, 0.8181], ["Y", 0.9124, 0.4601, 0.8723], ["O", 0.1598, 0.3238, 0.6195], ["O", 0.1981, 0.8168, 0.8454], ["O", 0.7522, 0.5847, 0.7801], ["Y", 0.8633, 0.0363, 0.7099], ["O", 0.1807, 0.8839, 0.9019], ["Y", 0.9566, 0.1228, 0.879], ["O", 0.307, 0.1481, 0.8425], ["O", 0.4477, 0.0023, 0.7607], ["O", 0.3133, 0.7194, 0.8031], ["Zn", 0.5627, 0.4892, 0.7973], ["O", 0.6599, 0.3475, 0.6199], ["Zn", 0.9731, 0.337, 0.8168], ["O", 0.8171, 0.553, 0.9013], ["Y", 0.9254, 0.8168, 0.761], ["O", 0.3531, 0.6781, 0.6186], ["O", 0.8829, 0.4558, 0.7393], ["O", 0.2611, 0.1924, 0.7743], ["O", 0.7246, 0.1195, 0.7221], ["O", 0.9646, 0.5194, 0.8246], ["O", 0.754, 0.8492, 0.6805], ["O", 0.0352, 0.0208, 0.8538], ["O", 0.3446, 0.8273, 0.6737], ["O", 0.4863, 0.8005, 0.7237], ["O", 0.9987, 0.5145, 0.9604], ["O", 0.5246, 0.0569, 0.8347], ["Zn", 0.1181, 0.7038, 0.8106], ["Zn", 0.8379, 0.4841, 0.6354], ["Y", 0.6064, 0.1199, 0.7923], ["O", 0.5398, 0.1436, 0.6725], ["Zn", 0.3865, 0.865, 0.8309], ["O", 0.3134, 0.1587, 0.9592], ["Zn", 0.8304, 0.0306, 0.7677], ["O", 0.5893, 0.319, 0.8012], ["Y", 0.5353, 0.7126, 0.642], ["O", 0.436, 0.5537, 0.7806], ["O", 0.3591, 0.2811, 0.6665], ["O", 0.7537, 0.0156, 0.9006], ["O", 0.8299, 0.2984, 0.9047], ["O", 0.0289, 0.0121, 0.6183], ["O", 0.4775, 0.9827, 0.9647], ["O", 0.8551, 0.6923, 0.7216], ["Y", 0.3435, 0.5477, 0.8225], ["Y", 0.3383, 0.9986, 0.9354], ["O", 0.6655, 0.6951, 0.8965], ["O", 0.38, 0.1242, 0.7175], ["Y", 0.6446, 0.9974, 0.9385], ["O", 0.8219, 0.1769, 0.6206], ["O", 0.1529, 0.3442, 0.8102], ["O", 0.1784, 0.4944, 0.6696], ["O", 0.6366, 0.4576, 0.7093], ["Y", 0.5892, 0.8138, 0.8791], ["Zn", 0.1775, 0.9713, 0.8642], ["Zn", 0.0749, 0.6191, 0.7488], ["O", 0.3894, 0.7051, 0.8557], ["Zn", 0.6658, 0.1791, 0.6399], ["O", 0.1651, 0.354, 0.963], ["O", 0.6657, 0.3357, 0.8626], ["O", 0.8279, 0.2794, 0.7881], ["Zn", 0.8025, 0.4513, 0.7993], ["O", 0.5226, 0.5266, 0.8357], ["O", 0.1136, 0.2595, 0.9092], ["Y", 0.9141, 0.8633, 0.6498], ["O", 0.8311, 0.1712, 0.9606], ["O", 0.0178, 0.1488, 0.6769], ["Zn", 0.3126, 0.425, 0.6772], ["O", 0.6531, 0.9458, 0.7888], ["O", 0.6577, 0.8253, 0.9605], ["Y", 0.306, 0.3244, 0.9356], ["O", 0.5066, 0.409, 0.9109], ["Y", 0.2592, 0.7457, 0.8854], ["Y", 0.8703, 0.5251, 0.6949], ["Zn", 0.4985, 0.2318, 0.8373], ["O", 0.2272, 0.577, 0.7487], ["O", 0.934, 0.9702, 0.7947], ["O", 0.8426, 0.3614, 0.6665], ["Zn", 0.8592, 0.2767, 0.7457], ["O", 0.0062, 0.4972, 0.6187], ["O", 0.9807, 0.1948, 0.7486], ["O", 0.1834, 0.8351, 0.6196], ["Y", 0.6744, 0.1355, 0.8721], ["O", 0.1326, 0.9562, 0.6717], ["O", 0.0693, 0.7459, 0.7753], ["Zn", 0.0656, 0.8338, 0.7045], ["O", 0.887, 0.6516, 0.6562], ["O", 0.0483, 0.9737, 0.7275], ["O", 0.6579, 0.3543, 0.9635], ["Y", 0.0017, 0.6761, 0.9329], ["O", 0.9076, 0.2645, 0.854], ["O", 0.0853, 0.5634, 0.903], ["O", 0.0981, 0.6785, 0.7073], ["O", 0.7268, 0.8234, 0.6189], ["O", 0.2694, 0.3613, 0.7166], ["O", 0.5407, 0.1161, 0.9106], ["Y", 0.5044, 0.0075, 0.7115], ["Y", 0.4532, 0.7671, 0.7675], ["Y", 0.9948, 0.3023, 0.6491], ["O", 0.4691, 0.6112, 0.6822], ["Y", 0.6485, 0.6909, 0.7113], ["O", 0.3456, 0.1681, 0.6176], ["Y", 0.6506, 0.6401, 0.9397], ["Y", 0.3415, 0.0025, 0.6476], ["Zn", 0.7332, 0.5031, 0.7447], ["Y", 0.6214, 0.5091, 0.8739], ["Y", 0.2886, 0.6453, 0.7041]]}, "structure_after_r2scan": {"lattice_angstrom": [[9.567, 5.524, 0.0], [-9.567, 5.524, 0.0], [0.0, 0.0, 48.292]], "sites_fractional": [["Ga", 0.0058, 0.4981, 0.5805], ["Ga", 0.1724, 0.8339, 0.5819], ["Ga", 0.0054, 0.0047, 0.5811], ["Ga", 0.1686, 0.3332, 0.5817], ["Ga", 0.3402, 0.6689, 0.5809], ["Ga", 0.3357, 0.1634, 0.5794], ["Ga", 0.5009, 0.5022, 0.5818], ["Ga", 0.6813, 0.8371, 0.5826], ["Ga", 0.5044, 0.0003, 0.5829], ["Ga", 0.6644, 0.3313, 0.5811], ["Ga", 0.8348, 0.6671, 0.574], ["Ga", 0.8333, 0.1674, 0.5829], ["N", 0.1711, 0.667, 0.5677], ["N", 0.337, 0.9976, 0.5673], ["N", 0.1712, 0.1683, 0.5671], ["N", 0.3351, 0.4999, 0.5679], ["N", 0.5108, 0.8359, 0.5689], ["N", 0.5016, 0.3359, 0.5678], ["N", 0.6676, 0.6658, 0.5669], ["N", 0.8391, 0.0043, 0.5681], ["N", 0.6683, 0.1684, 0.5679], ["N", 0.8357, 0.4988, 0.5682], ["N", 0.004, 0.8341, 0.568], ["N", 0.0012, 0.331, 0.5677], ["Ga", 0.1677, 0.667, 0.5275], ["Ga", 0.3345, 0.9996, 0.5274], ["Ga", 0.1674, 0.1676, 0.5273], ["Ga", 0.3329, 0.4996, 0.5277], ["Ga", 0.5018, 0.8344, 0.5282], ["Ga", 0.5001, 0.334, 0.5274], ["Ga", 0.6645, 0.6667, 0.5265], ["Ga", 0.8338, 0.001, 0.5278], ["Ga", 0.6667, 0.1661, 0.5278], ["Ga", 0.8335, 0.4978, 0.5268], ["Ga", 0.0028, 0.8357, 0.5269], ["Ga", 1.0, 0.3319, 0.5277], ["N", 0.0, 0.5, 0.514], ["N", 0.1667, 0.8333, 0.514], ["N", 0.0, 0.0, 0.514], ["N", 0.1667, 0.3333, 0.514], ["N", 0.3333, 0.6667, 0.514], ["N", 0.3333, 0.1667, 0.514], ["N", 0.5, 0.5, 0.514], ["N", 0.6667, 0.8333, 0.514], ["N", 0.5, 0.0, 0.514], ["N", 0.6667, 0.3333, 0.514], ["N", 0.8333, 0.6667, 0.514], ["N", 0.8333, 0.1667, 0.514], ["Ga", 0.0, 0.5, 0.4734], ["Ga", 0.1667, 0.8333, 0.4734], ["Ga", 0.0, 0.0, 0.4734], ["Ga", 0.1667, 0.3333, 0.4734], ["Ga", 0.3333, 0.6667, 0.4734], ["Ga", 0.3333, 0.1667, 0.4734], ["Ga", 0.5, 0.5, 0.4734], ["Ga", 0.6667, 0.8333, 0.4734], ["Ga", 0.5, 0.0, 0.4734], ["Ga", 0.6667, 0.3333, 0.4734], ["Ga", 0.8333, 0.6667, 0.4734], ["Ga", 0.8333, 0.1667, 0.4734], ["N", 0.1667, 0.6667, 0.4602], ["N", 0.3333, 1.0, 0.4602], ["N", 0.1667, 0.1667, 0.4602], ["N", 0.3333, 0.5, 0.4602], ["N", 0.5, 0.8333, 0.4602], ["N", 0.5, 0.3333, 0.4602], ["N", 0.6667, 0.6667, 0.4602], ["N", 0.8333, 1.0, 0.4602], ["N", 0.6667, 0.1667, 0.4602], ["N", 0.8333, 0.5, 0.4602], ["N", 0.0, 0.8333, 0.4602], ["N", 1.0, 0.3333, 0.4602], ["Ga", 0.1667, 0.6667, 0.4197], ["Ga", 0.3333, 1.0, 0.4197], ["Ga", 0.1667, 0.1667, 0.4197], ["Ga", 0.3333, 0.5, 0.4197], ["Ga", 0.5, 0.8333, 0.4197], ["Ga", 0.5, 0.3333, 0.4197], ["Ga", 0.6667, 0.6667, 0.4197], ["Ga", 0.8333, 1.0, 0.4197], ["Ga", 0.6667, 0.1667, 0.4197], ["Ga", 0.8333, 0.5, 0.4197], ["Ga", 0.0, 0.8333, 0.4197], ["Ga", 1.0, 0.3333, 0.4197], ["N", 0.0, 0.5, 0.4064], ["N", 0.1667, 0.8333, 0.4064], ["N", 0.0, 0.0, 0.4064], ["N", 0.1667, 0.3333, 0.4064], ["N", 0.3333, 0.6667, 0.4064], ["N", 0.3333, 0.1667, 0.4064], ["N", 0.5, 0.5, 0.4064], ["N", 0.6667, 0.8333, 0.4064], ["N", 0.5, 0.0, 0.4064], ["N", 0.6667, 0.3333, 0.4064], ["N", 0.8333, 0.6667, 0.4064], ["N", 0.8333, 0.1667, 0.4064], ["Ga", 0.0, 0.5, 0.3659], ["Ga", 0.1667, 0.8333, 0.3659], ["Ga", 0.0, 0.0, 0.3659], ["Ga", 0.1667, 0.3333, 0.3659], ["Ga", 0.3333, 0.6667, 0.3659], ["Ga", 0.3333, 0.1667, 0.3659], ["Ga", 0.5, 0.5, 0.3659], ["Ga", 0.6667, 0.8333, 0.3659], ["Ga", 0.5, 0.0, 0.3659], ["Ga", 0.6667, 0.3333, 0.3659], ["Ga", 0.8333, 0.6667, 0.3659], ["Ga", 0.8333, 0.1667, 0.3659], ["N", 0.1667, 0.6667, 0.3526], ["N", 0.3333, 1.0, 0.3526], ["N", 0.1667, 0.1667, 0.3526], ["N", 0.3333, 0.5, 0.3526], ["N", 0.5, 0.8333, 0.3526], ["N", 0.5, 0.3333, 0.3526], ["N", 0.6667, 0.6667, 0.3526], ["N", 0.8333, 1.0, 0.3526], ["N", 0.6667, 0.1667, 0.3526], ["N", 0.8333, 0.5, 0.3526], ["N", 0.0, 0.8333, 0.3526], ["N", 1.0, 0.3333, 0.3526], ["H", 0.3333, 1.0, 0.3315], ["H", 0.1667, 0.1667, 0.3315], ["H", 0.3333, 0.5, 0.3315], ["H", 0.5, 0.8333, 0.3315], ["H", 0.6667, 0.6667, 0.3315], ["H", 0.6667, 0.1667, 0.3315], ["H", 0.8333, 0.5, 0.3315], ["H", 0.0, 0.8333, 0.3315], ["H", 1.0, 0.3333, 0.3315], ["Ga", 0.995, 0.4987, 0.9984], ["Ga", 0.1672, 0.833, 0.9983], ["Ga", 0.9973, 0.9995, 0.0062], ["Ga", 0.1604, 0.3348, 0.0001], ["Ga", 0.3318, 0.6666, 0.0065], ["Ga", 0.3299, 0.1639, 0.9978], ["Ga", 0.49, 0.4938, 0.9997], ["Ga", 0.6632, 0.8249, 0.9982], ["Ga", 0.4971, 0.0028, 0.0013], ["Ga", 0.6639, 0.3406, 0.9988], ["Ga", 0.8344, 0.6663, 0.9987], ["Ga", 0.8284, 0.1689, 0.9981], ["N", 0.1637, 0.6656, 0.0131], ["N", 0.3282, 0.9995, 0.0134], ["N", 0.165, 0.1677, 0.0129], ["N", 0.3278, 0.4985, 0.0146], ["N", 0.5012, 0.8337, 0.0134], ["N", 0.4914, 0.3292, 0.0132], ["N", 0.6635, 0.6609, 0.0125], ["N", 0.8278, 0.9979, 0.0123], ["N", 0.6647, 0.1715, 0.0129], ["N", 0.8342, 0.5031, 0.0135], ["N", 0.0006, 0.8336, 0.0131], ["N", 0.9939, 0.3326, 0.0132], ["Ga", 0.1642, 0.6661, 0.054], ["Ga", 0.3323, 0.0005, 0.0534], ["Ga", 0.1688, 0.1684, 0.0539], ["Ga", 0.3331, 0.4986, 0.0547], ["Ga", 0.5018, 0.8349, 0.0542], ["Ga", 0.4991, 0.3323, 0.0532], ["Ga", 0.6665, 0.6655, 0.0529], ["Ga", 0.8309, 0.0003, 0.0537], ["Ga", 0.6671, 0.1685, 0.0531], ["Ga", 0.8332, 0.5, 0.0533], ["Ga", 0.9999, 0.8315, 0.054], ["Ga", 0.9987, 0.3335, 0.0532], ["N", 0.0, 0.5, 0.067], ["N", 0.1667, 0.8333, 0.067], ["N", 0.0, 0.0, 0.067], ["N", 0.1667, 0.3333, 0.067], ["N", 0.3333, 0.6667, 0.067], ["N", 0.3333, 0.1667, 0.067], ["N", 0.5, 0.5, 0.067], ["N", 0.6667, 0.8333, 0.067], ["N", 0.5, 0.0, 0.067], ["N", 0.6667, 0.3333, 0.067], ["N", 0.8333, 0.6667, 0.067], ["N", 0.8333, 0.1667, 0.067], ["Ga", 0.0, 0.5, 0.1076], ["Ga", 0.1667, 0.8333, 0.1076], ["Ga", 0.0, 0.0, 0.1076], ["Ga", 0.1667, 0.3333, 0.1076], ["Ga", 0.3333, 0.6667, 0.1076], ["Ga", 0.3333, 0.1667, 0.1076], ["Ga", 0.5, 0.5, 0.1076], ["Ga", 0.6667, 0.8333, 0.1076], ["Ga", 0.5, 0.0, 0.1076], ["Ga", 0.6667, 0.3333, 0.1076], ["Ga", 0.8333, 0.6667, 0.1076], ["Ga", 0.8333, 0.1667, 0.1076], ["N", 0.1667, 0.6667, 0.1208], ["N", 0.3333, 1.0, 0.1208], ["N", 0.1667, 0.1667, 0.1208], ["N", 0.3333, 0.5, 0.1208], ["N", 0.5, 0.8333, 0.1208], ["N", 0.5, 0.3333, 0.1208], ["N", 0.6667, 0.6667, 0.1208], ["N", 0.8333, 1.0, 0.1208], ["N", 0.6667, 0.1667, 0.1208], ["N", 0.8333, 0.5, 0.1208], ["N", 0.0, 0.8333, 0.1208], ["N", 1.0, 0.3333, 0.1208], ["Ga", 0.1667, 0.6667, 0.1613], ["Ga", 0.3333, 1.0, 0.1613], ["Ga", 0.1667, 0.1667, 0.1613], ["Ga", 0.3333, 0.5, 0.1613], ["Ga", 0.5, 0.8333, 0.1613], ["Ga", 0.5, 0.3333, 0.1613], ["Ga", 0.6667, 0.6667, 0.1613], ["Ga", 0.8333, 1.0, 0.1613], ["Ga", 0.6667, 0.1667, 0.1613], ["Ga", 0.8333, 0.5, 0.1613], ["Ga", 0.0, 0.8333, 0.1613], ["Ga", 1.0, 0.3333, 0.1613], ["N", 0.0, 0.5, 0.1746], ["N", 0.1667, 0.8333, 0.1746], ["N", 0.0, 0.0, 0.1746], ["N", 0.1667, 0.3333, 0.1746], ["N", 0.3333, 0.6667, 0.1746], ["N", 0.3333, 0.1667, 0.1746], ["N", 0.5, 0.5, 0.1746], ["N", 0.6667, 0.8333, 0.1746], ["N", 0.5, 0.0, 0.1746], ["N", 0.6667, 0.3333, 0.1746], ["N", 0.8333, 0.6667, 0.1746], ["N", 0.8333, 0.1667, 0.1746], ["Ga", 0.0, 0.5, 0.2151], ["Ga", 0.1667, 0.8333, 0.2151], ["Ga", 0.0, 0.0, 0.2151], ["Ga", 0.1667, 0.3333, 0.2151], ["Ga", 0.3333, 0.6667, 0.2151], ["Ga", 0.3333, 0.1667, 0.2151], ["Ga", 0.5, 0.5, 0.2151], ["Ga", 0.6667, 0.8333, 0.2151], ["Ga", 0.5, 0.0, 0.2151], ["Ga", 0.6667, 0.3333, 0.2151], ["Ga", 0.8333, 0.6667, 0.2151], ["Ga", 0.8333, 0.1667, 0.2151], ["N", 0.1667, 0.6667, 0.2284], ["N", 0.3333, 1.0, 0.2284], ["N", 0.1667, 0.1667, 0.2284], ["N", 0.3333, 0.5, 0.2284], ["N", 0.5, 0.8333, 0.2284], ["N", 0.5, 0.3333, 0.2284], ["N", 0.6667, 0.6667, 0.2284], ["N", 0.8333, 1.0, 0.2284], ["N", 0.6667, 0.1667, 0.2284], ["N", 0.8333, 0.5, 0.2284], ["N", 0.0, 0.8333, 0.2284], ["N", 1.0, 0.3333, 0.2284], ["H", 0.3333, 1.0, 0.2495], ["H", 0.1667, 0.1667, 0.2495], ["H", 0.3333, 0.5, 0.2495], ["H", 0.5, 0.8333, 0.2495], ["H", 0.6667, 0.6667, 0.2495], ["H", 0.6667, 0.1667, 0.2495], ["H", 0.8333, 0.5, 0.2495], ["H", 0.0, 0.8333, 0.2495], ["H", 1.0, 0.3333, 0.2495], ["O", 0.5079, 0.0118, 0.6203], ["Zn", 0.5089, 0.2736, 0.6929], ["O", 0.4468, 0.8219, 0.9099], ["Y", 0.1804, 0.6588, 0.6426], ["O", 0.7154, 0.9521, 0.8504], ["O", 0.1681, 0.822, 0.9609], ["Zn", 0.486, 0.3436, 0.6336], ["Y", 0.6563, 0.3156, 0.9231], ["O", 0.5103, 0.517, 0.6201], ["Y", 0.193, 0.1339, 0.7015], ["Zn", 0.1843, 0.1716, 0.6339], ["O", 0.8526, 0.6912, 0.9611], ["Y", 0.2072, 0.3546, 0.7588], ["Y", 0.141, 0.1215, 0.8148], ["O", 0.4556, 0.4913, 0.9628], ["Zn", 0.3471, 0.1027, 0.7576], ["O", 0.7519, 0.8478, 0.7426], ["Y", 0.9962, 0.3374, 0.9348], ["Zn", 0.7802, 0.9283, 0.8182], ["Y", 0.903, 0.4452, 0.8725], ["O", 0.1567, 0.3179, 0.6195], ["O", 0.1913, 0.7995, 0.8462], ["O", 0.7454, 0.5708, 0.7802], ["Y", 0.8599, 0.0229, 0.71], ["O", 0.1724, 0.8659, 0.9026], ["Y", 0.9506, 0.1097, 0.8793], ["O", 0.2985, 0.1294, 0.8426], ["O", 0.4487, 0.0029, 0.7605], ["O", 0.3078, 0.7052, 0.8035], ["Zn", 0.5565, 0.4765, 0.7979], ["O", 0.6579, 0.3442, 0.6199], ["Zn", 0.9652, 0.3232, 0.8172], ["O", 0.8063, 0.5352, 0.9032], ["Y", 0.9202, 0.8038, 0.7614], ["O", 0.3517, 0.6738, 0.6188], ["O", 0.8773, 0.4421, 0.7389], ["O", 0.2547, 0.1834, 0.7748], ["O", 0.7216, 0.106, 0.722], ["O", 0.9555, 0.5044, 0.8255], ["O", 0.7515, 0.8375, 0.6804], ["O", 0.0274, 0.005, 0.8544], ["O", 0.339, 0.8184, 0.6735], ["O", 0.4772, 0.7936, 0.7244], ["O", 0.9942, 0.5043, 0.9606], ["O", 0.5177, 0.0417, 0.835], ["Zn", 0.1106, 0.6879, 0.8112], ["Zn", 0.8365, 0.4789, 0.6355], ["Y", 0.6018, 0.1078, 0.7928], ["O", 0.5363, 0.1354, 0.6729], ["Zn", 0.3801, 0.8496, 0.8315], ["O", 0.3106, 0.1511, 0.9593], ["Zn", 0.8229, 0.0154, 0.7676], ["O", 0.5824, 0.306, 0.8019], ["Y", 0.5318, 0.704, 0.6426], ["O", 0.4286, 0.5397, 0.7814], ["O", 0.3534, 0.2734, 0.6665], ["O", 0.7484, 0.0009, 0.9009], ["O", 0.8229, 0.2827, 0.9048], ["O", 0.0276, 0.0075, 0.6183], ["O", 0.4852, 0.9934, 0.9643], ["O", 0.8511, 0.6798, 0.722], ["Y", 0.3372, 0.5338, 0.8233], ["Y", 0.3339, 0.9897, 0.9351], ["O", 0.6493, 0.6703, 0.8986], ["O", 0.3751, 0.117, 0.7174], ["Y", 0.6379, 0.9755, 0.9388], ["O", 0.8209, 0.1726, 0.6204], ["O", 0.146, 0.3305, 0.811], ["O", 0.1741, 0.4865, 0.6697], ["O", 0.6336, 0.4482, 0.709], ["Y", 0.5836, 0.7954, 0.88], ["Zn", 0.168, 0.9522, 0.864], ["Zn", 0.0686, 0.6053, 0.7492], ["O", 0.3834, 0.691, 0.8566], ["Zn", 0.6656, 0.1761, 0.6404], ["O", 0.1551, 0.3378, 0.9631], ["O", 0.6596, 0.3207, 0.8631], ["O", 0.822, 0.2698, 0.7881], ["Zn", 0.7952, 0.4386, 0.7998], ["O", 0.5176, 0.5159, 0.8369], ["O", 0.1094, 0.2523, 0.9087], ["Y", 0.913, 0.8576, 0.6497], ["O", 0.8192, 0.1636, 0.9603], ["O", 0.0129, 0.1372, 0.6766], ["Zn", 0.3074, 0.4164, 0.6783], ["O", 0.6468, 0.9319, 0.789], ["O", 0.6542, 0.8074, 0.9605], ["Y", 0.3, 0.3154, 0.9356], ["O", 0.4976, 0.384, 0.9114], ["Y", 0.2541, 0.7308, 0.8862], ["Y", 0.867, 0.5154, 0.6949], ["Zn", 0.4906, 0.2157, 0.8376], ["O", 0.2224, 0.5656, 0.7488], ["O", 0.928, 0.9567, 0.795], ["O", 0.839, 0.3531, 0.6659], ["Zn", 0.8536, 0.2631, 0.746], ["O", 0.0047, 0.4933, 0.6185], ["O", 0.9748, 0.1808, 0.7491], ["O", 0.1828, 0.8297, 0.6195], ["Y", 0.6652, 0.1183, 0.8724], ["O", 0.1306, 0.9473, 0.6718], ["O", 0.0618, 0.7309, 0.7759], ["Zn", 0.0618, 0.8236, 0.7045], ["O", 0.8872, 0.646, 0.6567], ["O", 0.0391, 0.9624, 0.7272], ["O", 0.6615, 0.3878, 0.9632], ["Y", 0.9996, 0.6672, 0.9332], ["O", 0.8982, 0.2489, 0.8544], ["O", 0.0767, 0.5487, 0.9032], ["O", 0.093, 0.6678, 0.7077], ["O", 0.7229, 0.8164, 0.619], ["O", 0.2608, 0.3486, 0.7171], ["O", 0.5316, 0.1003, 0.9099], ["Y", 0.5014, 0.001, 0.7124], ["Y", 0.4486, 0.7511, 0.7679], ["Y", 0.993, 0.2949, 0.6494], ["O", 0.4647, 0.6027, 0.6828], ["Y", 0.6469, 0.6782, 0.7111], ["O", 0.3428, 0.1626, 0.6176], ["Y", 0.6503, 0.6112, 0.941], ["Y", 0.3393, 0.9958, 0.648], ["Zn", 0.7287, 0.4896, 0.7448], ["Y", 0.6112, 0.4894, 0.8748], ["Y", 0.2838, 0.6386, 0.7045]]}, "definitions": "The barrier for holes is the channel's valence edge less the insulator's, and that for electrons is the insulator's conduction edge less the channel's. By our own rule, the glass's valence edge passes over one filled level for every 20 anions, which in oxides usually puts it 0.2 to 0.7 eV under the highest, and with nitrogen can put it further. Its conduction edge passes over up to as many empty levels that are spread over fewer than ten atoms.", "run_times": ["r²SCAN and HSE06 on the channel's crystal (4 atoms): 11 s on 16 vCPUs (Intel Xeon).", "melt, quench and vibrations of the glass with PET-MAD, 6 runs (108 atoms): 1,004 to 2,085 s each on 4 vCPUs (AMD EPYC, Intel Xeon).", "r²SCAN relaxation of the glass in the DFT code, 6 runs (108 atoms): 96 to 757 s each on 16 vCPUs (AMD EPYC, Intel Xeon).", "levels of the glass in the DFT code, once with HSE06 and twice with dielectric-dependent PBE0, 6 runs (108 atoms): 250 to 491 s each on 16 vCPUs (AMD EPYC, Intel Xeon).", "melt and quench of the insulator on the channel with PET-MAD, 10 runs (292 atoms): 1,093 to 6,778 s each on 16 vCPUs (AMD EPYC, Intel Xeon).", "r²SCAN relaxation of the stack in the DFT code, 10 runs (382 atoms): 289 to 1,125 s each on 16 vCPUs (AMD EPYC, Intel Xeon)."]}